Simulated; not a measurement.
{"formula": "CaAg3Al3", "space_group": "P2_1/m", "property": "orbital make-up of the electronic states", "method": {"name": "r²SCAN, with Löwdin's projections of the states", "program": "our DFT code", "known_error": "In our tests on 61 crystals, our DFT code and VASP agreed within 0.05 eV on a centre and 1 point on a share nine times in ten, but another choice of orbitals often changes a share by 10 to 60% of itself, and typically moves a centre by 0.1 eV, or by 0.3 for an early metal's d and 0.7 for a metal's p."}, "notes": ["Our DFT code projects the states on free atoms' orbitals, made orthogonal by Löwdin's method, and our own script averages over energy, so counts and shares are approximate.", "A shell's centre is the mean energy of the middle 80% of its filled states, over all its element's atoms, and its marks are the means around their 10% and 90% points. Its count includes its share of the bonds, so a formally empty shell has one too.", "Energies are from the Fermi level, and states are counted down to −12 eV, or −17 for Al 3p. A shell may have gaps between its marks, so its centre is a mean and needn't be a level. Weight in a distant band can pull a mark far out, and the centre too.", "Densities of states are of both spins, and are converged to about 5%, except beside narrow peaks and in dips. Those at the Fermi level are averaged over about 0.1 eV, so beside a steep edge they take in its tail.", "The rest of the states lies in shells that aren't named, such as most elements' outer s, or in no orbital, as between the atoms. Most metals' empty p shells aren't projected on, so their neighbours' counts and shares take in part of that weight.", "The empty d shell of Ca is projected on for the shares, and not for the counts.", "The d shell of Ca is wide enough to take in part of the neighbours' states, so its weight at the Fermi level can be too high."], "values": {"filled_shells": {"Ag 4d": {"electrons_per_atom": 9.8, "centre_eV": -5.36, "lower_mark_eV": -6.2, "upper_mark_eV": -4.1}, "Al 3p": {"electrons_per_atom": 2.5, "centre_eV": -3.3, "lower_mark_eV": -7.1, "upper_mark_eV": -0.6}}, "states_at_the_fermi_level_per_eV_per_atom": 0.31, "mean_states_per_eV_per_atom_in_ranges_from_the_fermi_level": {"−1.5 to 0 eV": 0.36, "−0.3 to 0 eV": 0.33, "0 to 0.3 eV": 0.32, "0 to 1.5 eV": 0.28}, "shares_at_the_fermi_level_percent": {"Al 3p": 46, "Ca 3d": 17, "Ag 4d": 6, "the rest": 31}, "states_at_the_fermi_level_per_eV_per_atom_of_its_element": {"Ca 3d": 0.37, "Ag 4d": 0.046, "Al 3p": 0.34}}, "structure": {"cell": {"a": 6.344, "b": 4.467, "c": 9.548, "beta": 102.49}, "sites": [["Ca", "2e", 0.1259, 0.25, 0.2743], ["Ag", "2e", 0.0829, 0.25, 0.5897], ["Ag", "2e", 0.6292, 0.25, 0.4544], ["Ag", "2e", 0.7908, 0.25, 0.9492], ["Al", "2e", 0.195, 0.25, 0.8933], ["Al", "2e", 0.4926, 0.25, 0.7009], ["Al", "2e", 0.5405, 0.25, 0.139]], "relaxed_in": "r²SCAN", "starting_structure": "a calculated one from the Alexandria database"}, "ground_state": {"method": "r²SCAN", "program": "our DFT code", "energy_above_hull_meV_per_atom": 85, "magnetic_order": "none"}, "notes_on_the_results": {"notes": ["Within 1.5 eV of the Fermi level the density of states, per eV and atom and averaged over about 0.1 eV, is highest (0.44) at the upper end of that range. Within 1.5 eV of the Fermi level it is lowest (0.17) at +0.80 eV."]}, "run_times": {"this_property": ["Our DFT code, r²SCAN single point with density of states, 2 runs (14 atoms, 192 k-points, 1,155-point k-mesh for the density of states): 99 s each on 16 vCPUs (Intel Xeon).", "Of these, the runs added for the analysis of the shells (methods run: r²SCAN) used 26 vCPU-minutes.", "Of these, the runs added for the analysis of the Fermi level (methods run: r²SCAN) used 26 vCPU-minutes.", "A calculation may also rest on runs that weren't added for it."]}}